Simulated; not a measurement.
{"series": "WBr*, on the clean faces of conductors", "what_changes": "the face", "about": "These values are gathered from the members' own records, and the series may have further members that aren't given here. A pair of members is compared in the methods that have both. The methods disagree on it if two put it in opposite orders, each by more than any stated margin, and it's otherwise too close to tell if one is within that margin. Signs are counted likewise. A percentage is null where the mean size is within the margin. Agreement between methods doesn't show that they're right.", "quantities": [{"quantity": "the energy of W(solid) + HBr(g) → WBr* + 0.5 H2(g), in eV", "methods_and_checks": ["Plane-wave PAW DFT. rev-vdW-DF2 made the structures and vibrations, from starts that learned potentials proposed, and r²SCAN+rVV10, optB88-vdW and RPBE are single points on those structures. optB88-vdW is close kin to rev-vdW-DF2, so their agreement shows little, and RPBE has no dispersion, so it binds large fragments too weakly. A star marks what is adsorbed. Each fragment is alone in its cell on a clean face, where a film that grows is crowded and rough. Energies are electronic, with no zero-point energy unless they say so. Against 9 binding energies of H, O and small molecules on Ru, Rh and Ir, derived from measurements, the mean absolute error was 0.33 eV (29% of the mean size) in rev-vdW-DF2, 0.49 (43%) in r²SCAN+rVV10, 0.33 (29%) in optB88-vdW and 0.29 (25%) in RPBE. In rev-vdW-DF2, all of them were too strong. RPBE's error is mostly that of NH₃ and two alkanes, which it binds too weakly or not at all. In rev-vdW-DF2, 7 differences between them of over 0.2 eV (0.61 on average) were 25% off, and 100% had the right sign. So rev-vdW-DF2 missed our pass mark (0.2 eV and 25%, with differences under 50% off and 85% right in sign). Trends between faces are barely tested. No measured case had a halogen, a precursor or a large ligand, or was on Mo or a compound. In all 26 whole reactions that were checked against tabulated enthalpies (of metal halides, carbonyls and RuO₄), all four methods put the way from the gaseous precursor to the film too far uphill, by a mean 1.6 to 1.9 eV a molecule (47% to 57% of the mean size). Their spread doesn't show this error, and how it's shared among the steps is unknown."], "members": [{"member": "W(110)", "note": "In DFT 1 of its 5 starts didn't stay whole, and the lowest of those became W* + Br*, so this minimum may be a high and short-lived one, whose energy is no guide to how strongly the face binds it.", "rev-vdW-DF2": -0.73, "r²SCAN+rVV10": -0.87, "optB88-vdW": -0.87, "RPBE": -0.65}, {"member": "tetragonal WSi₂(112)", "rev-vdW-DF2": -1.14, "r²SCAN+rVV10": -1.26, "optB88-vdW": -1.21, "RPBE": -1.05}], "agreement": {"margin": 0.05, "all methods but RPBE": {"on_each_member's_sign": {"agree": 2, "disagree": 0}, "on_each_pair's_order": {"agree": 1, "disagree": 0}}, "all methods": {"on_each_member's_sign": {"agree": 2, "disagree": 0}, "on_each_pair's_order": {"agree": 1, "disagree": 0}}, "r²SCAN+rVV10 against rev-vdW-DF2": {"on_each_member's_sign": {"agree": 2, "disagree": 0}, "on_each_pair's_order": {"agree": 1, "disagree": 0}, "mean_difference": -0.13, "mean_absolute_difference_as_percent_of_the_mean_size": 13.9, "mean_absolute_difference_in_changes_between_members_as_percent_of_their_mean_size": 4.9}, "optB88-vdW against rev-vdW-DF2": {"on_each_member's_sign": {"agree": 2, "disagree": 0}, "on_each_pair's_order": {"agree": 1, "disagree": 0}, "mean_difference": -0.105, "mean_absolute_difference_as_percent_of_the_mean_size": 11.2, "mean_absolute_difference_in_changes_between_members_as_percent_of_their_mean_size": 17.1}, "RPBE against rev-vdW-DF2": {"on_each_member's_sign": {"agree": 2, "disagree": 0}, "on_each_pair's_order": {"agree": 1, "disagree": 0}, "mean_difference": 0.085, "mean_absolute_difference_as_percent_of_the_mean_size": 9.1, "mean_absolute_difference_in_changes_between_members_as_percent_of_their_mean_size": 2.4}}}]}